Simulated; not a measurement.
{"formula": "Ca2AuZn", "space_group": "Amm2", "property": "Mössbauer parameters", "of": {"nucleus": "197Au"}, "method": {"name": "r²SCAN", "program": "dft", "known_error": "Those of linear gold(I) were 11 to 38% too small, and those of square-planar gold(III) up to 1.9 mm/s off, most of all where the measured one is near zero."}, "notes": ["Spin–orbit coupling is left out, which can move the gradients at and beside Au. In our tests it moved some heavy elements' by next to nothing, and Bi's in Bi₂Se₃ by over half.", "The line was fitted to shifts from −1.47 to +2.45 mm/s, so one outside that range may be further off."], "structure": {"cell": {"a": 4.409, "b": 4.196, "c": 11.094}, "sites": [["Ca", "2a", 0, 0, 0], ["Ca", "2b", 0.5, 0, 0.2879], ["Au", "2a", 0, 0, 0.7123], ["Zn", "2b", 0.5, 0, 0.5788]], "relaxed_in": "r²SCAN", "starting_structure": "a calculated one from the Alexandria database"}, "values": {"sites": {"Au": {"isomer_shift_mm_per_s": null, "quadrupole_splitting_mm_per_s": 1.94, "Vzz_1e21_V_per_m2": 17.1, "asymmetry": 0.66, "Vzz_axis": "along b"}}}, "ground_state": {"method": "r²SCAN", "program": "dft", "energy_above_hull_meV_per_atom": 21, "magnetic_order": "none"}, "notes_on_the_results": {"notes": ["The parameters are for atoms at rest. Velocities are for the γ ray of 77.3 keV. The splitting has the sign of eQVzz, for the ground level's tabulated quadrupole moment Q of +547 mb (Stone, IAEA, INDC(NDS)-0833, 2021).", "At Au the isomer shift comes out as +6.31 mm/s.", "By Löwdin's projections in the DFT code, Au's d orbitals hold 9.72 electrons, and dxy + dx²−y² − (dxz + dyz)/2 − dz² is −0.01, with z along the axis of Vzz. These counts move charge from anions to cations, so they compare only between sites with like neighbours, and to about 0.03 electron. A positive imbalance makes Vzz more positive, but uneven p orbitals, which aren't counted, often outweigh it.", "The isomer shift is against a source in Pt, from the density at the nucleus by a straight line that is fitted to the measured shifts of 12 sites. It misses those by nearly a fifth of their range, so the shift isn't given as a value."]}, "run_times": {"this_property": ["r²SCAN single point with electric field gradients (4 atoms, 10,164 k-points): 4.0 min on 4 vCPUs (Intel Xeon).", "r²SCAN single point with electric field gradients on a coarser k-mesh as a check (4 atoms, 3,840 k-points): 2.4 min on 4 vCPUs (Intel Xeon).", "r²SCAN single point (4 atoms, 2,112 k-points): 48 s on 4 vCPUs (AMD EPYC).", "Together these used 29 vCPU-minutes."]}}